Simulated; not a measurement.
{"formula": "CaLa3N", "space_group": "Pm-3m", "property": "optical response and colour of a metal", "method": {"name": "r²SCAN+rVV10", "program": "dft", "known_error": "In our tests on 21 metals, its reflectance near 633 nm missed the measured one by 4 percentage points in the median, but by 19 to 28 in copper, TiN and AuAl₂, and in an earlier test by 38 in VN."}, "notes": ["The spectrum is that of independent particles, without local fields or spin–orbit coupling. The free electrons' damping isn't calculated, but taken as 0.1 eV. The transitions between bands are smeared by 0.1 eV, and their lifetimes, which would smooth peaks and dips, are left out.", "A reflectance is a flat surface's at normal incidence, and the colour is that of its mirror reflection in daylight. They and ε are means over polarisations. The film is free-standing and has that mean ε, and the sunlight is AM1.5G. The sphere is far smaller than the wavelength, and a value for a range is a mean over photon energy.", "r²SCAN+rVV10 misplaces the f levels of La, so the transitions from or to them are unreliable.", "The lowest plasmon is taken as the first energy at which ε₁ rises through zero with an ε₂ under 2, or under 5 if that zero is sharp. The strongest peak of energy loss can lie far higher. Over 8 eV ε₁ often grazes zero, so the plasmon can be many eV wide, and another zero could have counted. Its energy hasn't been tested against measurement."], "structure": {"cell": {"a": 5.271}, "sites": [["Ca", "1a", 0, 0, 0], ["La", "3c", 0, 0.5, 0.5], ["N", "1b", 0.5, 0.5, 0.5]], "relaxed_in": "r²SCAN+rVV10", "starting_structure": "a calculated one from the Alexandria database"}, "values": {"unscreened_plasma_energy_of_free_electrons_eV": 4.16, "lowest_plasmon_eV": 10.33, "interband_onset_eV": null, "reflectance_percent": {"450 nm": 46, "550 nm": 56, "633 nm": 66, "650 nm": 64}, "permittivity_at_633_nm": {"ε1": -10, "ε2": 15}, "interband_ε2": {"0.5 eV": 28, "0.75 eV": 19, "1 eV": 15, "1.25 eV": 18, "1.5 eV": 22, "2 eV": 13, "3 eV": 7.3, "5 eV": 3.0}, "plasmonic_quality_−ε1/ε2_at_633_nm": 0.67, "colour_CIELAB": {"L*": 81, "a*": 3, "b*": 11, "C*": 11}, "sunlight_absorbed_by_an_opaque_piece_percent": 41, "daylight_through_a_10_nm_film_percent": 38, "absorption_of_a_small_sphere_in_water_um2_per_um3": {"400 to 700 nm": 29, "700 to 1350 nm": 7.1}, "mean_interband_ε2_from_800_to_2500_nm": 19}, "ground_state": {"method": "r²SCAN+rVV10", "program": "dft", "energy_above_hull_meV_per_atom": 98, "magnetic_order": "none"}, "notes_on_the_results": {"notes": ["The mean ε₁ first rises through zero at 1.33 eV, but with an ε₂ of 20 that is too damped to count as a plasmon. The lowest zero that is sharp, or has little loss, is the plasmon at 10.33 eV.", "Up to 8 eV, the mean ε₂ of the transitions between bands has local peaks of 22 at 1.6 eV, 3.9 at 5.7 eV and 5.5 at 7.0 eV. It is already over 1 at 0.3 eV, the lowest energy that is looked at, so no onset is given. A clear window, in which it stays under 1 just above the plasmon, is looked for only where the plasmon lies under 5 eV.", "Between 0.5 and 5 eV, a small sphere of it in water absorbs with its most prominent peak at 4.80 eV, where its cross-section for each volume is 104 μm² per μm³ and ε is −1.3 + 3.4i. The sphere's plasmon needs ε₁ near −3.5 and a small ε₂."]}, "run_times": {"this_property": ["r²SCAN+rVV10 single point with independent-particle optics (5 atoms, 500 k-points, 108 bands, k·p interpolation between the k-points): 37 s on 4 vCPUs (AMD EPYC)."]}}